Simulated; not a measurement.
{"formula": "Pr2Be2GeO7", "space_group": "P-42_1m", "property": "second-order optical susceptibility", "method": {"name": "r²SCAN perturbation theory to third order, for the electrons at low frequency with the ions held", "program": "Our DFT code, with our own scripts for the figures over directions", "known_error": "In our tests on 17 crystals with gaps over 1.5 eV in r²SCAN, a main entry was typically 15% from the one measured with infrared light and at worst 3 times it, in NaNO₂, and small entries were far rougher."}, "notes": ["The response has local fields but no excitons, and keeps r²SCAN's own gap, which is about 5.0 eV on its k-mesh, though a mesh can miss the band edges.", "d is half of χ⁽²⁾, in Voigt's notation with x, y and z along a, b and c. Symmetry, and Kleinman's at low frequency, gives the entries that aren't listed, and all change sign in the inverted crystal.", "A powder's d is Kurtz and Perry's root mean square over orientations, which ignores phase matching. The largest d is a size, without its sign.", "The tests that give the known error had no compound of Pr.", "The remaining notes are on the crystal's structure and ground state.", "Pr is calculated as trivalent, with its 4f electrons held in the core, so their moment and levels are left out. Its PAW file is pslibrary's, regenerated with an added f projector that was set by agreement with VASP.", "Pr's filled 4f level can really lie above the anions' bands, and narrow the gap greatly.", "The gap in r²SCAN is usually too narrow, unless a real 4f level lies inside it."], "values": {"powder_d_pm_per_V": 0.38, "largest_d_with_pump_and_harmonic_polarised_alike_pm_per_V": 0.53, "light_polarised_for_that_d": "at θ = 55° from z and φ = 45° from x", "d_pm_per_V": {"d14": 0.45}, "refractive_indices_for_light_polarised": {"across c": 1.921, "along c": 1.875}, "miller_ratio_pm_per_V": 0.021}, "structure": {"cell": {"a": 7.627, "c": 4.925}, "sites": [["Pr", "4e", 0.1597, 0.6597, 0.4956], ["Be", "4e", 0.367, 0.867, 0.0392], ["Ge", "2a", 0, 0, 0], ["O", "2c", 0, 0.5, 0.8324], ["O", "4e", 0.3583, 0.8583, 0.7196], ["O", "8f", 0.0769, 0.1732, 0.7987]], "relaxed_in": "r²SCAN", "starting_structure": "a measured one from the Crystallography Open Database"}, "ground_state": {"method": "r²SCAN", "program": "our DFT code", "energy_above_hull_meV_per_atom": 0, "magnetic_order_without_4f_moments": "none"}, "notes_on_the_results": {"notes": ["Miller's ratio is the powder's d over the cube of the mean linear susceptibility. The run bounds its own numerical error at 0.01 pm/V in an entry of d."]}, "run_times": {"this_property": ["Our DFT code, r²SCAN DFPT Raman tensors and χ⁽²⁾ with their ground state (24 atoms, 16 k-points, 96-point k-mesh for the field's response in a reduced basis): 13 min on 16 vCPUs (Intel Xeon)."]}}